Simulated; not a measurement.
{"formula": "Fe2Mo3O12", "space_group": "Pbcn", "property": "phonon spectrum", "method": {"name": "harmonic phonons by finite displacements in r²SCAN+U", "program": "The DFT code for the forces and phonopy 4.13 for the interpolation, with our own scripts for the force constants and sums", "known_error": "In our tests of r²SCAN on magnetic insulators, mostly with a U, the highest optical frequency at Γ, without any longitudinal shift, was typically 1% from the measured one and at worst 35% (17 crystals), and the entropy, which lacks the spins' part, up to 22% too low (4)."}, "notes": ["The force constants are from frozen waves at 8 distinct wavevectors, on a superlattice that is at least 18 Å across.", "The LO–TO splitting is from Born charges and ε∞ found by perturbation theory with PBEsol+U, on the crystal as relaxed in PBEsol+U, with a U of 3.5 eV on Fe and 4.38 eV on Mo, so the longitudinal modes and the highest frequency are less sure than the rest.", "The optical frequencies at Γ are without the shift of the longitudinal modes.", "The sums over the modes are given whether or not the crystal survives to each temperature, and leave out anharmonicity, thermal expansion and the spins' part.", "An instability between the calculated wavevectors could be missed, as could a weak one to a uniform strain.", "The Debye temperature is that of a Debye spectrum with the same mean frequency, and can lie far from the usual one, which rests on the sound waves.", "The dispersion's lines are in the reciprocal axes of the conventional cell, and run from Γ up to the wave that doubles the primitive cell. A point with * is interpolated, which is least sure for the lowest branches, and can make a real mode imaginary. At ζ = 0 the longitudinal modes have their shift for that direction. Only the lowest and the highest modes are listed, and … stands for the rest.", "Wavevectors q are in the reciprocal axes of the conventional cell.", "The remaining notes are on the crystal's structure and ground state.", "In our tests on oxides, the gap in r²SCAN with a U missed measured ones by 0.5 eV on average, and was about as often too wide as too narrow.", "r²SCAN+U can choose the wrong magnetic order, or give one to a crystal that really has none."], "caution": "Some of these results are doubtful; see the notes after them.", "values": {"has_imaginary_modes": null, "highest_frequency_cm-1": 1003, "optical_frequencies_at_gamma_cm-1": [17, 48, 54, 56, 60, 64, 66, 67, 68, 69, 75, 76, 76, 81, 82, 89, 89, 90, 96, 99, 99, 102, 103, 104, 110, 112, 113, 116, 116, 120, 121, 123, 123, 124, 126, 128, 129, 129, 131, 145, 146, 147, 153, 155, 156, 157, 164, 166, 169, 175, 178, 179, 181, 184, 184, 187, 191, 192, 199, 200, 205, 207, 209, 212, 213, 216, 219, 220, 222, 229, 230, 233, 236, 236, 243, 245, 245, 248, 249, 252, 253, 254, 254, 256, 262, 268, 269, 270, 271, 272, 272, 273, 275, 276, 285, 285, 291, 291, 297, 298, 300, 300, 300, 306, 307, 310, 316, 317, 318, 320, 324, 326, 326, 327, 330, 330, 332, 334, 335, 337, 338, 338, 339, 342, 343, 344, 347, 351, 352, 357, 358, 360, 361, 362, 363, 366, 367, 367, 369, 369, 372, 375, 377, 382, 385, 387, 395, 399, 408, 408, 410, 413, 413, 791, 792, 793, 795, 795, 795, 796, 796, 800, 801, 813, 816, 819, 820, 822, 822, 823, 824, 826, 828, 828, 828, 829, 830, 831, 835, 837, 839, 842, 948, 950, 953, 958, 964, 967, 969, 969, 971, 973, 974, 985, 990, 991, 993, 998, 999, 1001, 1002], "highest_longitudinal_frequency_at_gamma_cm-1": 1003, "frequencies_at_zone_boundary_cm-1": {"q = (1/2, 1/2, 0)": [20, 20, 23, 23, 58, 58, 59, 59, 67, 67, 68, 68, 71, 71, 76, 76, 83, 83, 88, 88, 98, 98, 98, 98, 106, 106, 109, 109, 112, 112, 122, 122, 124, 124, 125, 125, 131, 131, 133, 133, 144, 144, 148, 148, 152, 152, 154, 154, 157, 157, 167, 167, 175, 175, 179, 179, 180, 180, 184, 184, 190, 190, 191, 191, 204, 204, 204, 204, 209, 209, 213, 213, 237, 237, 238, 238, 243, 243, 244, 244, 252, 252, 253, 253, 262, 262, 263, 263, 264, 264, 268, 268, 274, 274, 275, 275, 289, 289, 293, 293, 295, 295, 298, 298, 301, 301, 305, 305, 319, 319, 319, 319, 323, 323, 325, 325, 327, 327, 330, 330, 334, 334, 340, 340, 343, 343, 343, 343, 351, 351, 355, 355, 355, 355, 357, 357, 367, 367, 368, 368, 372, 372, 374, 374, 375, 375, 385, 385, 391, 391, 399, 399, 410, 410, 414, 414, 791, 791, 794, 794, 799, 799, 807, 807, 807, 807, 812, 812, 816, 816, 816, 816, 825, 825, 826, 826, 828, 828, 830, 830, 834, 834, 837, 837, 955, 955, 962, 962, 964, 964, 965, 965, 969, 969, 974, 974, 993, 993, 994, 994, 996, 996, 997, 997], "q = (1/2, 0, 1/2)": [22, 22, 22, 22, 56, 56, 56, 56, 64, 64, 64, 64, 71, 71, 71, 71, 85, 85, 85, 85, 102, 102, 102, 102, 111, 111, 111, 111, 115, 115, 115, 115, 124, 124, 124, 124, 133, 133, 133, 133, 142, 142, 142, 142, 151, 151, 151, 151, 163, 163, 163, 163, 176, 176, 176, 176, 186, 186, 186, 186, 190, 190, 190, 190, 203, 203, 203, 203, 219, 219, 219, 219, 234, 234, 234, 234, 240, 240, 240, 240, 256, 256, 256, 256, 264, 264, 264, 264, 268, 268, 268, 268, 282, 282, 282, 282, 286, 286, 286, 286, 296, 296, 296, 296, 306, 306, 306, 306, 315, 315, 315, 315, 323, 323, 323, 323, 324, 324, 324, 324, 336, 336, 336, 336, 343, 343, 343, 343, 351, 351, 351, 351, 354, 354, 354, 354, 367, 367, 367, 367, 374, 374, 374, 374, 382, 382, 382, 382, 397, 397, 397, 397, 416, 416, 416, 416, 795, 795, 795, 795, 801, 801, 801, 801, 808, 808, 808, 808, 816, 816, 816, 816, 825, 825, 825, 825, 828, 828, 828, 828, 837, 837, 837, 837, 960, 960, 960, 960, 964, 964, 964, 964, 969, 969, 969, 969, 991, 991, 991, 991, 1000, 1000, 1000, 1000], "q = (0, 1/2, 0)": [28, 28, 39, 39, 50, 50, 53, 53, 60, 60, 69, 69, 69, 69, 80, 80, 83, 83, 89, 89, 92, 92, 95, 95, 106, 106, 108, 108, 111, 111, 117, 117, 121, 121, 125, 125, 138, 138, 141, 141, 143, 143, 145, 145, 156, 156, 158, 158, 162, 162, 164, 164, 174, 174, 176, 176, 181, 181, 184, 184, 188, 188, 189, 189, 205, 205, 205, 205, 209, 209, 222, 222, 224, 224, 236, 236, 249, 249, 249, 249, 251, 251, 252, 252, 259, 259, 264, 264, 265, 265, 267, 267, 271, 271, 278, 278, 285, 285, 294, 294, 295, 295, 303, 303, 306, 306, 308, 308, 311, 311, 313, 313, 321, 321, 326, 326, 327, 327, 330, 330, 333, 333, 341, 341, 342, 342, 345, 345, 351, 351, 352, 352, 354, 354, 361, 361, 367, 367, 368, 368, 374, 374, 375, 375, 377, 377, 384, 384, 400, 400, 404, 404, 408, 408, 408, 408, 791, 791, 795, 795, 796, 796, 807, 807, 807, 807, 808, 808, 815, 815, 816, 816, 824, 824, 826, 826, 830, 830, 831, 831, 837, 837, 840, 840, 952, 952, 956, 956, 965, 965, 968, 968, 971, 971, 975, 975, 992, 992, 993, 993, 996, 996, 998, 998], "q = (1/2, 0, 0)": [31, 31, 32, 32, 45, 45, 51, 51, 58, 58, 70, 70, 76, 76, 82, 82, 87, 87, 90, 90, 94, 94, 97, 97, 100, 100, 107, 107, 107, 107, 108, 108, 120, 120, 123, 123, 131, 131, 132, 132, 133, 133, 145, 145, 151, 151, 153, 153, 158, 158, 172, 172, 178, 178, 179, 179, 183, 183, 191, 191, 192, 192, 203, 203, 210, 210, 212, 212, 212, 212, 223, 223, 232, 232, 232, 232, 235, 235, 243, 243, 250, 250, 255, 255, 256, 256, 267, 267, 269, 269, 273, 273, 274, 274, 279, 279, 279, 279, 290, 290, 295, 295, 304, 304, 307, 307, 311, 311, 312, 312, 321, 321, 322, 322, 324, 324, 326, 326, 329, 329, 336, 336, 340, 340, 343, 343, 344, 344, 344, 344, 347, 347, 356, 356, 358, 358, 362, 362, 368, 368, 371, 371, 373, 373, 374, 374, 384, 384, 396, 396, 396, 396, 412, 412, 422, 422, 792, 792, 795, 795, 796, 796, 798, 798, 798, 798, 814, 814, 822, 822, 823, 823, 826, 826, 827, 827, 828, 828, 829, 829, 835, 835, 836, 836, 953, 953, 957, 957, 959, 959, 964, 964, 971, 971, 974, 974, 990, 990, 995, 995, 1000, 1000, 1001, 1001], "q = (0, 0, 1/2)": [31, 31, 43, 43, 51, 51, 60, 60, 62, 62, 62, 62, 73, 73, 73, 73, 79, 79, 81, 81, 96, 96, 100, 100, 101, 101, 107, 107, 114, 114, 116, 116, 125, 125, 127, 127, 131, 131, 139, 139, 144, 144, 146, 146, 152, 152, 152, 152, 163, 163, 166, 166, 171, 171, 176, 176, 179, 179, 184, 184, 186, 186, 199, 199, 203, 203, 205, 205, 215, 215, 228, 228, 235, 235, 236, 236, 245, 245, 245, 245, 248, 248, 253, 253, 260, 260, 262, 262, 264, 264, 267, 267, 275, 275, 286, 286, 289, 289, 289, 289, 292, 292, 298, 298, 305, 305, 306, 306, 314, 314, 317, 317, 319, 319, 322, 322, 327, 327, 328, 328, 330, 330, 337, 337, 341, 341, 347, 347, 350, 350, 350, 350, 354, 354, 361, 361, 364, 364, 369, 369, 372, 372, 374, 374, 380, 380, 382, 382, 399, 399, 402, 402, 410, 410, 416, 416, 792, 792, 798, 798, 798, 798, 805, 805, 805, 805, 808, 808, 816, 816, 818, 818, 824, 824, 824, 824, 827, 827, 832, 832, 835, 835, 839, 839, 953, 953, 956, 956, 965, 965, 966, 966, 969, 969, 975, 975, 990, 990, 993, 993, 995, 995, 1002, 1002], "q = (1/2, 1/2, 1/2)": [41, 41, 41, 41, 54, 54, 54, 54, 60, 60, 60, 60, 69, 69, 69, 69, 84, 84, 84, 84, 91, 91, 91, 91, 107, 107, 107, 107, 112, 112, 112, 112, 124, 124, 124, 124, 138, 138, 138, 138, 147, 147, 147, 147, 153, 153, 153, 153, 164, 164, 164, 164, 172, 172, 172, 172, 177, 177, 177, 177, 205, 205, 205, 205, 212, 212, 212, 212, 222, 222, 222, 222, 226, 226, 226, 226, 241, 241, 241, 241, 251, 251, 251, 251, 260, 260, 260, 260, 265, 265, 265, 265, 280, 280, 280, 280, 287, 287, 287, 287, 297, 297, 297, 297, 304, 304, 304, 304, 310, 310, 310, 310, 320, 320, 320, 320, 325, 325, 325, 325, 337, 337, 337, 337, 344, 344, 344, 344, 351, 351, 351, 351, 357, 357, 357, 357, 362, 362, 362, 362, 370, 370, 370, 370, 384, 384, 384, 384, 400, 400, 400, 400, 417, 417, 417, 417, 795, 795, 795, 795, 799, 799, 799, 799, 810, 810, 810, 810, 819, 819, 819, 819, 825, 825, 825, 825, 830, 830, 830, 830, 834, 834, 834, 834, 960, 960, 960, 960, 965, 965, 965, 965, 968, 968, 968, 968, 992, 992, 992, 992, 997, 997, 997, 997], "q = (0, 1/2, 1/2)": [51, 51, 51, 51, 59, 59, 59, 59, 64, 64, 64, 64, 70, 70, 70, 70, 75, 75, 75, 75, 86, 86, 86, 86, 100, 100, 100, 100, 113, 113, 113, 113, 125, 125, 125, 125, 133, 133, 133, 133, 142, 142, 142, 142, 159, 159, 159, 159, 168, 168, 168, 168, 170, 170, 170, 170, 184, 184, 184, 184, 202, 202, 202, 202, 214, 214, 214, 214, 221, 221, 221, 221, 226, 226, 226, 226, 243, 243, 243, 243, 252, 252, 252, 252, 257, 257, 257, 257, 268, 268, 268, 268, 277, 277, 277, 277, 285, 285, 285, 285, 300, 300, 300, 300, 302, 302, 302, 302, 310, 310, 310, 310, 320, 320, 320, 320, 328, 328, 328, 328, 331, 331, 331, 331, 344, 344, 344, 344, 351, 351, 351, 351, 359, 359, 359, 359, 363, 363, 363, 363, 371, 371, 371, 371, 382, 382, 382, 382, 404, 404, 404, 404, 414, 414, 414, 414, 795, 795, 795, 795, 800, 800, 800, 800, 807, 807, 807, 807, 820, 820, 820, 820, 825, 825, 825, 825, 831, 831, 831, 831, 837, 837, 837, 837, 956, 956, 956, 956, 966, 966, 966, 966, 971, 971, 971, 971, 992, 992, 992, 992, 997, 997, 997, 997]}, "dispersion_cm-1": {"(ζ, 0, 0)": {"ζ = 0": [0, 0, 0, 17, 48, 54, 56, 60, 64, 66, 67, 68, 69, 75, 76, 76, 81, "…", 995, 998, 999, 1001, 1002], "ζ = 1/4*": [14, 17, 26, 30, 45, 45, 56, 58, 62, 66, 67, 69, 73, 73, 77, 78, "…", 997, 997, 1000, 1001, 1001], "ζ = 1/2": [31, 31, 32, 32, 45, 45, 51, 51, 58, 58, 70, 70, 76, 76, 82, 82, 87, 87, 90, 90, 94, 94, 97, 97, 100, 100, 107, 107, 107, 107, "…", 974, 974, 990, 990, 995, 995, 1000, 1000, 1001, 1001]}, "(0, ζ, 0)": {"ζ = 0": [0, 0, 0, 17, 48, 54, 56, 60, 64, 66, 67, 68, 69, 75, 76, 76, 81, "…", 993, 998, 999, 1001, 1003], "ζ = 1/4*": [22, 27, 41, 41, 46, 47, 49, 53, 56, 60, 60, 66, 69, 70, 78, "…", 994, 996, 999, 999, 1001], "ζ = 1/2": [28, 28, 39, 39, 50, 50, 53, 53, 60, 60, 69, 69, 69, 69, 80, 80, 83, 83, 89, 89, 92, 92, 95, 95, 106, 106, 108, 108, 111, 111, "…", 975, 975, 992, 992, 993, 993, 996, 996, 998, 998]}, "(0, 0, ζ)": {"ζ = 0": [0, 0, 0, 17, 48, 54, 56, 60, 64, 66, 68, 68, 69, 75, 76, 76, 81, "…", 993, 998, 999, 1002, 1002], "ζ = 1/4*": [22, 28, 29, 41, 47, 48, 56, 58, 62, 63, 64, 67, 70, 71, 73, "…", 992, 997, 997, 1002, 1002], "ζ = 1/2": [31, 31, 43, 43, 51, 51, 60, 60, 62, 62, 62, 62, 73, 73, 73, 73, 79, 79, 81, 81, 96, 96, 100, 100, 101, 101, 107, 107, 114, 114, "…", 975, 975, 990, 990, 993, 993, 995, 995, 1002, 1002]}}, "density_of_states": {"bin_width_cm-1": 100, "percent_of_modes": [12, 19, 19, 23, 3, 0, 0, 3, 10, 9, 0]}, "mean_frequency_cm-1": 385, "mean_frequency_by_element_cm-1": {"Fe": 239, "Mo": 304, "O": 429}, "debye_temperature_of_the_mean_frequency_K": 738, "widest_gap_cm-1": 366, "branch_groups": [{"branches": 156, "range_cm-1": [0, 424], "kinetic_energy_percent": {"O": 66, "Mo": 19, "Fe": 15}}, {"branches": 28, "range_cm-1": [790, 842], "kinetic_energy_percent": {"O": 79, "Mo": 20}}, {"branches": 20, "range_cm-1": [948, 1003], "kinetic_energy_percent": {"O": 94}}], "zero_point_energy_meV_per_atom": 71.5, "vibrational_free_energy_meV_per_atom": {"50 K": 71, "100 K": 69, "200 K": 58, "298 K": 39, "600 K": -53, "1000 K": -229}, "vibrational_entropy_J_per_K_mol_atoms": {"50 K": 2.1, "100 K": 6.3, "200 K": 14.8, "298 K": 21.5, "600 K": 36.0, "1000 K": 48.0}, "isochoric_heat_capacity_J_per_K_mol_atoms": {"50 K": 3.8, "100 K": 8.9, "200 K": 15.3, "298 K": 18.5, "600 K": 22.6, "1000 K": 24.0}, "isochoric_specific_heat_at_298_K_J_per_g_K": 0.531, "mean_on_site_force_constant_N_per_m": {"Fe": 224, "Mo": 971, "O": 262}, "rms_displacement_along_one_axis_at_298_K_Å": null, "rms_displacement_along_one_axis_at_0_K_Å": null, "rms_displacement_by_axis_at_298_K_Å": null}, "measured": ["Measured on Fe2(MoO4)3 (P21/c): Debye temperature 250 K (Mossbauer)."], "structure": {"cell": {"a": 12.863, "b": 9.324, "c": 9.394}, "sites": [["Fe", "8d", 0.1198, 0.2508, 0.0364], ["Mo", "4c", 0, 0.5227, 0.25], ["Mo", "8d", 0.1457, 0.0992, 0.3776], ["O", "8d", 0.0239, 0.1747, 0.418], ["O", "8d", 0.0568, 0.37, 0.8832], ["O", "8d", 0.0967, 0.4118, 0.175], ["O", "8d", 0.1405, 0.0881, 0.9031], ["O", "8d", 0.1754, 0.133, 0.1971], ["O", "8d", 0.2409, 0.1751, 0.4897]], "relaxed_in": "r²SCAN+U (U = 2.5 eV on Fe and 2.7 eV on Mo)", "starting_structure": "a calculated one from the Materials Project"}, "ground_state": {"method": "r²SCAN+U", "program": "dft", "energy_above_hull_meV_per_atom": 0, "magnetic_order": "antiferromagnetic"}, "notes_on_the_results": {"notes": ["The mode of 17 cm⁻¹ at Γ is within the calculation's noise of zero, and so might be imaginary.", "The zone's boundary is listed only where a wave doubles the cell. The softest mode there has 59% of its kinetic energy on O, 29% on Mo and 12% on Fe. O moves furthest.", "A mode at Γ or on the zone's boundary is too soft, beside the calculation's noise, to be sure of its frequency or that it's real, so the displacements are unsettled and may be far off, and the sums at 50 to 200 K are less sure than the rest.", "The forces are those of its calculated antiferromagnetic order at 0 K."]}, "run_times": {"this_property": ["r²SCAN+U single point, 40 runs (68 atoms, 16 k-points, spin-polarised): 2.4 to 16 min each on 4 vCPUs, summing to 3.3 h.", "r²SCAN+U single point, 45 runs (spin-polarised): from 5 s (68 atoms, 16 k-points) to 9 s (136 atoms, 8 k-points) on one H100 GPU, summing to 5.7 min.", "r²SCAN+U single point, 150 runs (spin-polarised): from 52 s (68 atoms, 16 k-points) to 5.8 min (136 atoms, 8 k-points) on 16 vCPUs, summing to 7.1 h.", "PBEsol+U single point, 2 runs (68 atoms, spin-polarised): 41 s (8 k-points) and 2.0 min (36 k-points) on 4 vCPUs (AMD EPYC).", "PBEsol+U relaxation (68 atoms, 8 k-points, spin-polarised, 5 steps): 3.6 min on 4 vCPUs (Intel Xeon Platinum 8259CL).", "PBEsol+U single point with band energies (68 atoms, 36 k-points, bands at 61 k-points, spin-polarised): 7 s on one H100 GPU.", "PBEsol+U single point with band energies, 2 runs (68 atoms, 36 k-points, spin-polarised): 2.2 min (bands at 39 k-points) and 2.5 min (bands at 31 k-points) on 16 vCPUs.", "PBEsol+U DFPT permittivity and Born charges with their ground state (68 atoms, 3×3×3 k-mesh, further k-points of its own for the field's response, spin-polarised): 8.9 min on 16 vCPUs (Intel Xeon).", "phonopy, phonon spectrum and thermal properties from given force constants (68 atoms): 17 s on 4 vCPUs (AMD EPYC).", "phonopy, phonon density of states from given force constants (68 atoms): 4 s on 4 vCPUs (AMD EPYC).", "phonopy, phonon dispersion from given force constants (68 atoms): 4 s on 4 vCPUs (AMD EPYC).", "Together these used 131 vCPU-hours and 5.8 min of an H100."]}}